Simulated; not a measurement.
{"formula": "Zr5SbAs2", "space_group": "I4/mcm", "property": "electric field gradients and quadrupole couplings", "method": {"name": "r²SCAN", "program": "dft", "known_error": "In our tests on 74 crystals, 83 quadrupole couplings of various elements lay typically 10% from the measured ones, and within 25% four times in five, though small ones can be far off."}, "notes": ["The gradients are for atoms at rest. Vzz is the tensor's principal value of largest size. A coupling is the size of eQVzz/h, for the isotope's tabulated quadrupole moment Q (Stone, IAEA, INDC(NDS)-0833, 2021). A site's number counts its element's sites in the structure's order.", "Spin–orbit coupling is left out, which can move the gradients at and beside Sb. In our tests it moved some heavy elements' by next to nothing, and Bi's in Bi₂Se₃ by over half."], "caution": "Some of these results are doubtful; see the notes after them.", "structure": {"cell": {"a": 7.149, "c": 12.776}, "sites": [["Zr", "4c", 0, 0, 0], ["Zr", "16l", 0.1561, 0.6561, 0.146], ["Sb", "4a", 0, 0, 0.25], ["As", "8h", 0.3548, 0.8548, 0]], "relaxed_in": "r²SCAN", "starting_structure": "a guess, made by putting other elements into another crystal's structure, and relaxing or resizing it with learned potentials"}, "values": {"sites": {"Zr1": {"Vzz_1e21_V_per_m2": 1.11, "asymmetry": 0.0, "isotope": "91Zr", "quadrupole_coupling_size_MHz": 4.7, "highest_NQR_line_MHz": 1.41}, "Zr2": {"Vzz_1e21_V_per_m2": -4.12, "asymmetry": 0.26, "isotope": "91Zr", "quadrupole_coupling_size_MHz": 17.5, "highest_NQR_line_MHz": 5.19}, "Sb": {"Vzz_1e21_V_per_m2": 6.78, "asymmetry": 0.0, "isotope": "121Sb", "quadrupole_coupling_size_MHz": 89.0, "highest_NQR_line_MHz": 26.7}, "As": {"Vzz_1e21_V_per_m2": 6.11, "asymmetry": 0.52, "Vzz_axis": "at right angles to c (towards a neighbouring As)", "isotope": "75As", "quadrupole_coupling_size_MHz": 46.0, "highest_NQR_line_MHz": 24.0}}}, "ground_state": {"method": "r²SCAN", "program": "dft", "energy_above_hull_meV_per_atom": 0, "magnetic_order": "none"}, "notes_on_the_results": {"notes": ["By Löwdin's projections, As's p orbital along the axis of Vzz holds 1.19 electrons, and the two across it 1.30 each on average. These counts move charge from anions to cations, so they compare only between sites with like neighbours, and to about 0.03 electron. In our tests an imbalance of under 0.2 electron followed the gradient poorly.", "At Zr1, Zr2 and Sb, a coarser mesh of k-points may change the gradient by up to a quarter, or by 0.04 × 10²¹ V/m² where it is small."]}, "run_times": {"this_property": ["r²SCAN single point with electric field gradients (16 atoms, 600 k-points): 8 s on 16 vCPUs (AMD EPYC).", "r²SCAN single point with electric field gradients (16 atoms, 288 k-points): 25 s on 4 vCPUs (AMD EPYC).", "r²SCAN single point (16 atoms, 288 k-points): 41 s on 4 vCPUs (AMD EPYC).", "Together these used 6.5 vCPU-minutes."]}}